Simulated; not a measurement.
{"formula": "Rb4CaBr6", "space_group": "R-3c", "property": "shifts of the vibrations at Γ with pressure", "method": {"name": "harmonic modes at Γ, from force constants by displacements in r²SCAN+rVV10, in cells with 2% less and more volume, with the shape and atoms relaxed", "program": "The DFT code, with our own scripts for the modes and their slopes", "known_error": "In our tests on 14 insulators without moments, half of 62 measured slopes, all under 10 cm⁻¹ per GPa, were met within 0.4, and nine in ten within 1.1."}, "notes": ["A Grüneisen parameter is −d ln ν/d ln V, and a slope is that times the frequency over the bulk modulus, both at zero pressure and 0 K.", "Under 50 cm⁻¹ neither a Grüneisen parameter nor a slope counts as a value, since a small error in the forces can change them much.", "In our tests, two codes' Grüneisen parameters differed by up to 0.15 for lines above 170 cm⁻¹, and mostly by up to 0.4 for those from 90 to 150, and none under 90 was compared. For a line near 90 cm⁻¹ that pressure softens fast, they were −5.9 and −4.4.", "Polar modes are taken at their transverse frequencies.", "The remaining notes are on the crystal's structure and ground state.", "The gap of a halide in r²SCAN+rVV10 is typically 25 to 35% too narrow, by our tests."], "values": {"highest_mode_slope_cm-1_per_GPa": 9.2, "highest_mode_gruneisen_parameter": 0.7, "least_gruneisen_parameter_of_modes_from_50_cm-1": 0.4, "modes": [{"frequency_cm-1": 24, "symmetry": "Eg", "allowed_in": "Raman", "gruneisen_parameter": null, "slope_cm-1_per_GPa": null, "kinetic_energy_and_motion": "Rb 54%, Br 46%"}, {"frequency_cm-1": 47, "symmetry": "A2u", "allowed_in": "infrared", "gruneisen_parameter": null, "slope_cm-1_per_GPa": null, "kinetic_energy_and_motion": "Br 70%, Rb 29%"}, {"frequency_cm-1": 48, "symmetry": "A1g", "allowed_in": "Raman", "gruneisen_parameter": null, "slope_cm-1_per_GPa": null, "kinetic_energy_and_motion": "Rb 68%, Br 32%"}, {"frequency_cm-1": 49, "symmetry": "Eu", "allowed_in": "infrared", "gruneisen_parameter": null, "slope_cm-1_per_GPa": null, "kinetic_energy_and_motion": "Br 56%, Rb 42%"}, {"frequency_cm-1": 50, "symmetry": "A2g", "allowed_in": "neither Raman nor infrared", "gruneisen_parameter": null, "slope_cm-1_per_GPa": null, "kinetic_energy_and_motion": "Br 82%, Rb 18%"}, {"frequency_cm-1": 52, "symmetry": "A1u", "allowed_in": "neither Raman nor infrared", "gruneisen_parameter": 0.6, "slope_cm-1_per_GPa": 2.0, "kinetic_energy_and_motion": "Br 46%, Rb 46%"}, {"frequency_cm-1": 53, "symmetry": "Eu", "allowed_in": "infrared", "gruneisen_parameter": 1.6, "slope_cm-1_per_GPa": 5.4, "kinetic_energy_and_motion": "Br 63%, Rb 30%"}, {"frequency_cm-1": 55, "symmetry": "A2g", "allowed_in": "neither Raman nor infrared", "gruneisen_parameter": 0.6, "slope_cm-1_per_GPa": 2.1, "kinetic_energy_and_motion": "Rb 67%, Br 33%"}, {"frequency_cm-1": 56, "symmetry": "Eu", "allowed_in": "infrared", "gruneisen_parameter": 1.9, "slope_cm-1_per_GPa": 6.6, "kinetic_energy_and_motion": "Rb 87%"}, {"frequency_cm-1": 58, "symmetry": "Eg", "allowed_in": "Raman", "gruneisen_parameter": 1.7, "slope_cm-1_per_GPa": 6.1, "kinetic_energy_and_motion": "Rb 84%, Br 16%"}, {"frequency_cm-1": 62, "symmetry": "A1u", "allowed_in": "neither Raman nor infrared", "gruneisen_parameter": 1.5, "slope_cm-1_per_GPa": 5.7, "kinetic_energy_and_motion": "Br 82%, Rb 16%"}, {"frequency_cm-1": 63, "symmetry": "Eg", "allowed_in": "Raman", "gruneisen_parameter": 1.4, "slope_cm-1_per_GPa": 5.6, "kinetic_energy_and_motion": "Rb 54%, Br 46%"}, {"frequency_cm-1": 63, "symmetry": "Eu", "allowed_in": "infrared", "gruneisen_parameter": 2.0, "slope_cm-1_per_GPa": 8.0, "kinetic_energy_and_motion": "Rb 57%, Br 40%"}, {"frequency_cm-1": 66, "symmetry": "A1g", "allowed_in": "Raman", "gruneisen_parameter": 3.1, "slope_cm-1_per_GPa": 12.9, "kinetic_energy_and_motion": "Br 70%, Rb 30%"}, {"frequency_cm-1": 67, "symmetry": "A2g", "allowed_in": "neither Raman nor infrared", "gruneisen_parameter": 2.1, "slope_cm-1_per_GPa": 8.8, "kinetic_energy_and_motion": "Rb 60%, Br 40%"}, {"frequency_cm-1": 70, "symmetry": "Eg", "allowed_in": "Raman", "gruneisen_parameter": 2.2, "slope_cm-1_per_GPa": 9.6, "kinetic_energy_and_motion": "Br 79%, Rb 21%"}, {"frequency_cm-1": 72, "symmetry": "A2u", "allowed_in": "infrared", "gruneisen_parameter": 2.6, "slope_cm-1_per_GPa": 11.6, "kinetic_energy_and_motion": "Rb 65%, Br 31%"}, {"frequency_cm-1": 75, "symmetry": "Eg", "allowed_in": "Raman", "gruneisen_parameter": 2.1, "slope_cm-1_per_GPa": 9.9, "kinetic_energy_and_motion": "Rb 81%, Br 19%"}, {"frequency_cm-1": 76, "symmetry": "A1u", "allowed_in": "neither Raman nor infrared", "gruneisen_parameter": 3.0, "slope_cm-1_per_GPa": 14.3, "kinetic_energy_and_motion": "Br 63%, Rb 36%"}, {"frequency_cm-1": 79, "symmetry": "Eu", "allowed_in": "infrared", "gruneisen_parameter": 1.7, "slope_cm-1_per_GPa": 8.3, "kinetic_energy_and_motion": "Br 81%, Rb 15%"}, {"frequency_cm-1": 81, "symmetry": "A2u", "allowed_in": "infrared", "gruneisen_parameter": 2.5, "slope_cm-1_per_GPa": 12.5, "kinetic_energy_and_motion": "Rb 84%, Br 16%"}, {"frequency_cm-1": 84, "symmetry": "Eg", "allowed_in": "Raman", "gruneisen_parameter": 2.1, "slope_cm-1_per_GPa": 11.3, "kinetic_energy_and_motion": "Br 52%, Rb 48%"}, {"frequency_cm-1": 85, "symmetry": "Eu", "allowed_in": "infrared", "gruneisen_parameter": 2.5, "slope_cm-1_per_GPa": 13.3, "kinetic_energy_and_motion": "Rb 67%, Br 32%"}, {"frequency_cm-1": 86, "symmetry": "Eg", "allowed_in": "Raman", "gruneisen_parameter": 1.6, "slope_cm-1_per_GPa": 8.6, "kinetic_energy_and_motion": "Br 85%, Rb 15%"}, {"frequency_cm-1": 86, "symmetry": "A2u", "allowed_in": "infrared", "gruneisen_parameter": 0.4, "slope_cm-1_per_GPa": 2.4, "kinetic_energy_and_motion": "Br 82%"}, {"frequency_cm-1": 89, "symmetry": "Eu", "allowed_in": "infrared", "gruneisen_parameter": 1.0, "slope_cm-1_per_GPa": 5.7, "kinetic_energy_and_motion": "Br 76%, Rb 19%"}, {"frequency_cm-1": 92, "symmetry": "A2g", "allowed_in": "neither Raman nor infrared", "gruneisen_parameter": 2.1, "slope_cm-1_per_GPa": 12.1, "kinetic_energy_and_motion": "Rb 84%, Br 16%"}, {"frequency_cm-1": 94, "symmetry": "Eu", "allowed_in": "infrared", "gruneisen_parameter": 1.4, "slope_cm-1_per_GPa": 8.0, "kinetic_energy_and_motion": "Br 93%"}, {"frequency_cm-1": 98, "symmetry": "A1g", "allowed_in": "Raman", "gruneisen_parameter": 1.3, "slope_cm-1_per_GPa": 8.2, "kinetic_energy_and_motion": "Br 98%"}, {"frequency_cm-1": 99, "symmetry": "Eg", "allowed_in": "Raman", "gruneisen_parameter": 1.9, "slope_cm-1_per_GPa": 11.6, "kinetic_energy_and_motion": "Br 71%, Rb 29%"}, {"frequency_cm-1": 100, "symmetry": "Eu", "allowed_in": "infrared", "gruneisen_parameter": 1.8, "slope_cm-1_per_GPa": 11.3, "kinetic_energy_and_motion": "Br 62%, Rb 37%"}, {"frequency_cm-1": 107, "symmetry": "Eg", "allowed_in": "Raman", "gruneisen_parameter": 1.3, "slope_cm-1_per_GPa": 8.6, "kinetic_energy_and_motion": "Br 96%"}, {"frequency_cm-1": 107, "symmetry": "A1u", "allowed_in": "neither Raman nor infrared", "gruneisen_parameter": 1.1, "slope_cm-1_per_GPa": 7.5, "kinetic_energy_and_motion": "Br 95%"}, {"frequency_cm-1": 116, "symmetry": "A2u", "allowed_in": "infrared", "gruneisen_parameter": 1.7, "slope_cm-1_per_GPa": 12.0, "kinetic_energy_and_motion": "Rb 67%, Br 32%"}, {"frequency_cm-1": 116, "symmetry": "Eg", "allowed_in": "Raman", "gruneisen_parameter": 1.1, "slope_cm-1_per_GPa": 8.4, "kinetic_energy_and_motion": "Br 91%"}, {"frequency_cm-1": 121, "symmetry": "A2g", "allowed_in": "neither Raman nor infrared", "gruneisen_parameter": 1.6, "slope_cm-1_per_GPa": 11.8, "kinetic_energy_and_motion": "Rb 67%, Br 33%"}, {"frequency_cm-1": 129, "symmetry": "A2g", "allowed_in": "neither Raman nor infrared", "gruneisen_parameter": 0.8, "slope_cm-1_per_GPa": 6.4, "kinetic_energy_and_motion": "Br 96%"}, {"frequency_cm-1": 132, "symmetry": "A1g", "allowed_in": "Raman", "gruneisen_parameter": 0.9, "slope_cm-1_per_GPa": 7.5, "kinetic_energy_and_motion": "Br 100%"}, {"frequency_cm-1": 199, "symmetry": "Eu", "allowed_in": "infrared", "gruneisen_parameter": 0.75, "slope_cm-1_per_GPa": 9.3, "kinetic_energy_and_motion": "Ca 86%; stretches Ca–Br"}, {"frequency_cm-1": 205, "symmetry": "A2u", "allowed_in": "infrared", "gruneisen_parameter": 0.73, "slope_cm-1_per_GPa": 9.4, "kinetic_energy_and_motion": "Ca 85%; stretches Ca–Br"}, {"frequency_cm-1": 206, "symmetry": "Eu", "allowed_in": "infrared", "gruneisen_parameter": 0.73, "slope_cm-1_per_GPa": 9.4, "kinetic_energy_and_motion": "Ca 83%, Br 16%; stretches Ca–Br"}, {"frequency_cm-1": 209, "symmetry": "A1u", "allowed_in": "neither Raman nor infrared", "gruneisen_parameter": 0.7, "slope_cm-1_per_GPa": 9.2, "kinetic_energy_and_motion": "Ca 86%; stretches Ca–Br"}], "bulk_modulus_GPa": 16, "percent_change_of_axes_for_1_percent_of_volume": {"a": 0.37, "c": 0.27}}, "structure": {"cell": {"a": 13.056, "c": 16.322}, "sites": [["Rb", "6a", 0, 0, 0.25], ["Rb", "18e", 0.3762, 0, 0.25], ["Ca", "6b", 0, 0, 0], ["Br", "36f", 0.0306, 0.1936, 0.3975]], "relaxed_in": "r²SCAN+rVV10", "starting_structure": "a calculated one from the Materials Cloud three-dimensional crystals database, as copied in the data set Massive Atomic Diversity"}, "ground_state": {"method": "r²SCAN+rVV10", "program": "dft", "energy_above_hull_meV_per_atom": 0, "magnetic_order": "none"}, "notes_on_the_results": {"notes": ["A separate calculation of its harmonic spectrum, by frozen waves, found no imaginary mode at its own wavevectors."]}, "run_times": {"this_property": ["r²SCAN+rVV10 relaxation in a fixed cell, 5 runs (22 atoms, 54 k-points): from 11 s (1 step) to 20 s (3 steps) on 16 vCPUs (AMD EPYC), summing to 72 s.", "r²SCAN+rVV10 finite-difference Γ-point phonons with their ground state, 3 runs (22 atoms, 3×3×3 k-mesh): 62 s to 3.0 min each on 16 vCPUs, summing to 6.1 min.", "Together these used 1.9 vCPU-hours."]}}